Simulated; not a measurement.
{"formula": "YPd4In2Al", "space_group": "R-3m", "property": "relaxed structure and formation energy", "method": {"name": "r²SCAN", "program": "dft", "known_error": "On alloys and other crystals with few anions or none in our tests, it missed measured formation enthalpies by 0.05 eV per atom and volumes by 1.5% on average. Its competing phases and elements may have used any of our builds. Put on one zero, their energies agreed within 0.13 meV per atom in nine of ten, but about one magnetic run in fifty ended in another state."}, "notes": ["A learned potential took the relaxation's first steps, and DFT finished it. No distortion of lower symmetry was looked for, except any that an order of spins or orbitals brings, so the crystal may be unstable against one.", "The hull is built from a list of measured and predicted phases of these elements, in the same method. Most of those were relaxed by a learned potential and then loosely by DFT, which in a few left the potential's cell as it was.", "In our tests the cohesive energies of 22 transition metals missed by 0.4 eV per atom on average, and a compound carries its elements' errors in proportion.", "The states at the Fermi level are averaged over about 0.1 eV.", "A label such as Pd1 counts that element's sites, in the structure's order.", "Our list of phases has no other structure of this formula, so none was compared."], "values": {"formation_energy_eV_per_atom": -0.762, "energy_above_hull_meV_per_atom": 62, "cohesive_energy_eV_per_atom": 4.38, "band_gap_eV": 0.0, "states_at_fermi_level_per_eV_per_atom": 0.38, "unenhanced_sommerfeld_coefficient_mJ_per_K2_per_mol_of_atoms": 0.9, "density_g_per_cm3": 9.02, "volume_Å3_per_atom": 17.75, "magnetic_order": "none", "dimensions_of_bonding": 3, "is_polar": false, "nearest_neighbours_Å": {"Pd–Al": 2.5, "Pd–In": 2.72, "Y–Pd": 2.99}, "neighbours": {"Y": "8 Pd (6 at 2.99 and 2 at 3.03 Å) and 6 In at 3.29 Å", "Pd1": "4 In (1 at 2.76 and 3 at 2.88 Å), 3 Al at 2.79 Å, 1 Y at 3.03 Å and 6 Pd at 3.14 Å", "Pd2": "1 Al at 2.50 Å, 4 In (3 at 2.72 and 1 at 3.29 Å), 3 Y at 2.99 Å and 3 Pd at 3.14 Å", "In": "8 Pd (7 at 2.72 to 2.88 and 1 at 3.29 Å), 3 Y at 3.29 Å and 3 Al at 3.29 Å", "Al": "8 Pd (2 at 2.50 and 6 at 2.79 Å) [cube]"}, "lowest_mixture_of_other_formulas": [{"formula": "YPd3In2", "space_group": "Pnma", "share_of_atoms": 0.75, "formation_energy_eV_per_atom": -0.791, "structure_is_by_analogy": true}, {"formula": "PdAl", "space_group": "P2_13", "share_of_atoms": 0.25, "formation_energy_eV_per_atom": -0.926, "structure_is_from": "the Materials Project"}], "energy_above_that_mixture_meV_per_atom": 62}, "structure": {"cell": {"a": 4.61, "c": 23.145}, "sites": [["Y", "3a", 0, 0, 0], ["Pd", "6c", 0, 0, 0.1308], ["Pd", "6c", 0, 0, 0.392], ["In", "6c", 0, 0, 0.25], ["Al", "3b", 0, 0, 0.5]], "relaxed_in": "r²SCAN", "before_relaxation": {"source": "a calculated one from the Alexandria database", "space_group": "R-3m", "cell": {"a": 4.671, "c": 23.041}, "sites": [["Y", "3a", 0, 0, 0], ["Pd", "6c", 0, 0, 0.131], ["Pd", "6c", 0, 0, 0.3906], ["In", "6c", 0, 0, 0.252], ["Al", "3b", 0, 0, 0.5]]}}, "notes_on_the_results": {"notes": ["The formation energy is relative to hcp Y (ferromagnetic in r²SCAN, unlike the real metal; the moments lower that metal by about 40 meV per Y atom), fcc Pd (ferromagnetic in r²SCAN, unlike the real metal; the moments lower that metal by about 10 meV per Pd atom), tetragonal In and fcc Al.", "No lower state came from starting with parallel spins."]}, "run_times": {"relaxation_and_ground_state": ["The learned potential PET-MAD, first guess at the structure, which DFT may not use (8 atoms): 10 s on 4 vCPUs (AMD EPYC).", "r²SCAN single point, 5 runs (8 atoms): from 9 s (64 k-points, spin-polarised) to 22 s (784 k-points) on 4 vCPUs, summing to 71 s.", "r²SCAN relaxation (8 atoms, 256 k-points, 6 steps): 14 s on 4 vCPUs (Intel Xeon).", "r²SCAN single point with band energies (8 atoms, 392 k-points, bands at 154 k-points): 8 s on 16 vCPUs (AMD EPYC).", "Together these used 8.5 vCPU-minutes."]}}